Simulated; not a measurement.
{"material": "Im-3m Fe(110) on Cmcm YSi(010)", "family": "joints between two conductors", "design": {"substrate": "YSi", "film": "Fe", "fit": 1}, "method": "One abrupt interface between two stoichiometric slabs in vacuum, at 0 K, with the film strained to the substrate. Indices are on the axes of each space group's standard setting. Each crystal was relaxed beforehand in r²SCAN+rVV10 in VASP. The learned potential PET-MAD ranked its faces and endings, and with D3 chose the arrangement, and but for magnetic metals and some other magnets set the film's thinning and inner displacements and each slab's far face, which DFT holds as they are. r²SCAN+rVV10 in our DFT code (PAW, 480 eV, dipole correction) relaxed up to 6 Å on each side of the interface, and the same atoms of each slab alone, for up to three pairs of endings. The values are those of the pair with the highest work of separation less the cost of its two cuts, which is the potential's less what the bare slabs gain in DFT.", "check_against_measurements": {"summary": "The works were compared with published values for 30 pairs. The 6 pairs of solid elements, whose values rest on estimated surface energies, were 0.27 J/m² off (root mean square), but the 24 of a metal on a carbide, nitride or boride, mostly measured as liquid drops and then raised by 28% (the median by which the solid metals' calculated surface energies exceed their liquids' measured surface tensions), were 1.3 J/m² too high on average, and their differences hardly beat predicting none (1.15 against 1.26 J/m²). The work functions of 41 faces, nearly all of elements, were 0.31 eV off, and 0.11 eV too low on average. Works between other compounds, and the distance, are unchecked. About a fifth of the library was added after this comparison: most of its magnets, ordered alloys and semimetals, every crystal of over 24 atoms, and those with Pr, Nd or a noble gas.", "properties": {"work of separation": {"bar": "missed, with an error in a change of 1.18 J/m², against a bar of 0.45 and 1.44 for predicting no change", "least_change_taken_as_resolved": "1.45 J/m²"}, "contact potential": {"bar": "missed, with an error in a change of 0.41 eV, against a bar of 0.30 and 0.82 for predicting no change", "least_change_taken_as_resolved": "0.45 eV"}}}, "warnings": ["Nothing tests how far the two crystals would react in time, or whether this interface could be grown. Other faces, endings or oxygen contents can give very different values."], "caution": "Some of these results are doubtful; see the notes after them.", "substrate": {"formula": "YSi", "space_group": "Cmcm", "lattice_lengths_A": [4.276, 10.526, 3.837], "face": "(010)", "cells_in_the_ending": 1, "outer_planes_before_relaxing": "Y, Si at 0.7 Å, Si at 2.3 Å, Y at 3.0 Å", "on_the_relaxed_bare_face": "each element's outermost atom lies at a depth of 0.0 Å for Y and 0.6 Å for Si", "bare_work_function_eV": 2.47}, "film": {"formula": "Fe", "space_group": "Im-3m", "lattice_lengths_A": [2.855, 2.855, 2.855], "face": "(110)", "cells_in_the_ending": 1, "outer_planes_before_relaxing": "Fe, Fe at 2.0 Å", "note": "The lattice lengths are the unstrained crystal's, and the bare levels the strained film's.", "bare_work_function_eV": 5.14}, "fit": "6 cells of Fe(110) on 2 of YSi(010), with [1-10] along [001], in 32.8 Å² and 60 atoms; the film is strained by −0.1% and −5.0% in the plane and +2.8% along its normal", "values": {"work_of_separation_J_per_m2": 2.69, "shortest_distance_across_A": 2.39, "contact_potential_eV": 2.67}, "standard_errors": {}, "definitions": {"work_of_separation_J_per_m2": "The energy to part the interface into two relaxed slabs, with the film still strained.", "shortest_distance_across_A": "The shortest distance between an atom of the substrate and one of the film.", "contact_potential_eV": "The film's work function less the substrate's, on the bare faces that join."}, "search": ["the learned potential PET-MAD, with D3's dispersion, relaxed 32 placings, and has a work of separation of 3.27 J/m² for this one", "YSi ends, before relaxing and in one cell of its face, in Y, Si at 0.7 Å, Si at 2.3 Å, Y at 3.0 Å", "the potential has no spin, and was given Cr in place of Fe", "in the search, ferromagnetic Fe kept its bulk's structure throughout"], "other_endings": [], "bonding": "shortest distance across 2.39 Å (Fe–Si, the film's atom first); contacts within 1.17 times their covalent radii and 0.7 Å of both atoms' shortest: Fe–Si 15.2 per nm² at 2.39–2.75 Å, Fe–Y 12.2 per nm² at 2.72–3.14 Å", "structure": {"cell_A": [[3.837, 0.0, 0.0], [0.0, 8.552, 0.0], [0.0, 0.0, 40.32]], "symbols": "Y Si Si Y Y Si Si Y Y Si Si Y Y Si Si Y Y Si Si Y Y Si Si Y Fe Fe Fe Fe Fe Fe Fe Fe Fe Fe Fe Fe Fe Fe Fe Fe Fe Fe Fe Fe Fe Fe Fe Fe Fe Fe Fe Fe Fe Fe Fe Fe Fe Fe Fe Fe", "substrate_atoms": 24, "positions_from_the_learned_potential_A": [[2.87, 0.01, 6.93], [0.95, 2.14, 7.53], [2.87, 2.14, 9.1], [0.96, 4.28, 9.81], [2.88, 2.14, 12.11], [0.96, 0.0, 12.79], [2.88, 4.28, 14.38], [0.96, 2.14, 15.06], [2.87, 8.49, 17.4], [0.95, 2.14, 18.01], [2.87, 2.14, 19.53], [0.95, 4.29, 20.41], [2.87, 4.28, 6.93], [0.95, 6.42, 7.53], [2.87, 6.42, 9.1], [0.96, 8.55, 9.81], [2.88, 6.41, 12.11], [0.96, 4.28, 12.79], [2.88, 8.55, 14.38], [0.96, 6.41, 15.06], [2.87, 4.34, 17.4], [0.95, 6.42, 18.05], [2.87, 6.41, 21.14], [0.95, 8.54, 20.41], [2.87, 0.71, 33.39], [2.87, 7.84, 31.32], [2.87, 0.71, 29.24], [2.87, 7.84, 27.17], [2.87, 0.71, 25.09], [2.87, 7.84, 23.02], [0.95, 2.14, 33.39], [0.95, 0.71, 31.32], [0.95, 2.14, 29.24], [0.95, 0.71, 27.17], [0.95, 2.14, 25.09], [0.95, 0.71, 23.02], [2.87, 3.56, 33.39], [2.87, 2.14, 31.32], [2.87, 3.56, 29.24], [2.87, 2.14, 27.17], [2.87, 3.56, 25.09], [2.87, 2.14, 23.02], [0.95, 4.99, 33.39], [0.95, 3.56, 31.32], [0.95, 4.99, 29.24], [0.95, 3.56, 27.17], [0.95, 4.99, 25.09], [0.95, 3.56, 23.02], [2.87, 6.41, 33.39], [2.87, 4.99, 31.32], [2.87, 6.41, 29.24], [2.87, 4.99, 27.17], [2.87, 6.41, 25.09], [2.87, 4.99, 23.02], [0.95, 7.84, 33.39], [0.95, 6.41, 31.32], [0.95, 7.84, 29.24], [0.95, 6.41, 27.17], [0.95, 7.84, 25.09], [0.95, 6.41, 23.02]], "relaxed_positions_A": [[2.87, 0.01, 6.93], [0.95, 2.14, 7.53], [2.87, 2.14, 9.1], [0.96, 4.28, 9.81], [2.88, 2.14, 12.11], [0.96, 0.0, 12.79], [2.88, 4.28, 14.38], [0.96, 2.14, 15.06], [2.88, 8.48, 17.37], [0.96, 2.14, 17.99], [2.88, 2.14, 19.54], [0.96, 4.26, 20.33], [2.87, 4.28, 6.93], [0.95, 6.42, 7.53], [2.87, 6.42, 9.1], [0.96, 8.55, 9.81], [2.88, 6.41, 12.11], [0.96, 4.28, 12.79], [2.88, 8.55, 14.38], [0.96, 6.41, 15.06], [2.88, 4.35, 17.37], [0.96, 6.41, 18.05], [2.88, 6.41, 20.9], [0.96, 8.57, 20.33], [2.88, 0.71, 33.09], [2.88, 7.84, 31.01], [2.88, 0.71, 28.94], [2.88, 7.83, 26.87], [2.88, 0.73, 24.8], [2.88, 7.91, 22.76], [0.96, 2.14, 33.09], [0.96, 0.71, 31.01], [0.96, 2.14, 28.94], [0.96, 0.71, 26.89], [0.96, 2.14, 24.9], [0.96, 0.76, 22.95], [2.88, 3.56, 33.09], [2.88, 2.14, 31.01], [2.88, 3.56, 28.94], [2.88, 2.14, 26.88], [2.88, 3.55, 24.8], [2.88, 2.14, 22.29], [0.96, 4.99, 33.09], [0.96, 3.56, 31.01], [0.96, 4.99, 28.94], [0.96, 3.57, 26.89], [0.96, 5.02, 24.83], [0.96, 3.51, 22.95], [2.88, 6.41, 33.09], [2.88, 4.99, 31.01], [2.88, 6.41, 28.94], [2.88, 5.0, 26.86], [2.88, 6.41, 24.78], [2.88, 4.92, 22.76], [0.96, 7.84, 33.09], [0.96, 6.41, 31.01], [0.96, 7.84, 28.94], [0.96, 6.41, 26.88], [0.96, 7.81, 24.83], [0.96, 6.41, 22.62]], "largest_force_eV_per_A": 0.058}, "notes_on_the_results": {"warnings": ["The joined cell has rearranged, moving an atom of Si in YSi by 1.3 Å, and another search could end elsewhere.", "The crystals have begun to react or mix, and the values include that. These atoms have lost at least half of their shortest bonds to their own crystal, and are bonded to the other: 1 Si of YSi (from Si to Fe)."]}, "run_times": ["structure search with the learned potential PET-MAD and D3 (60 atoms): 117 s on 16 vCPUs (AMD EPYC).", "r²SCAN+rVV10 relaxation of a slab in our DFT code, 2 runs (36 to 60 atoms): 32 to 1,632 s each on 16 vCPUs (AMD EPYC, Intel Xeon).", "r²SCAN+rVV10 single point of a slab in our DFT code, 2 runs (36 to 60 atoms): 21 to 283 s each on 16 vCPUs (AMD EPYC).", "r²SCAN+rVV10 relaxation of a slab in our DFT code (24 atoms): 60 s on 16 vCPUs (Intel Xeon).", "r²SCAN+rVV10 single point of a slab in our DFT code (24 atoms): 31 s on 16 vCPUs (AMD EPYC)."]}